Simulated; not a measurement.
{"material": "amorphous Ge₃₇In₂₀Se₄₃", "nominal_atomic_percent": {"Ge": 37.0, "In": 20.0, "Se": 43.0}, "how_its_cells_were_made": "A learned potential (a NEP) cooled 6 melts of about 100 atoms (starting temperature 1200 K) at 0.7 K/ps, under 0.3 GPa, and another, PET-MAD, annealed them. VASP, in r²SCAN+rVV10 without spin, then relaxed each glass's atoms and volume at 0 K. The melts were cooled under a load, which was chosen to bring six trial glasses near their measured densities. So fast a quench leaves more disorder than a real glass has, and the composition may really crystallise or unmix.", "cell": "Number 3 of 6. One cell's values scatter about the glass's.", "atoms_in_the_cell": {"Ge": 37, "In": 20, "Se": 43}, "structure": {"method": "A learned potential's quench, last relaxed in r²SCAN+rVV10 by our DFT code.", "cubic_cell_side_angstrom": 13.772, "positions_angstrom": {"Ge": [[3.02, 8.67, 6.92], [4.81, 10.59, 1.01], [10.75, 6.84, 11.62], [8.09, 2.62, 10.97], [13.68, 3.82, 5.58], [5.25, 12.99, 1.16], [0.55, 9.67, 8.74], [10.63, 10.79, 6.82], [3.07, 7.66, 3.06], [7.67, 1.04, 3.1], [0.35, 2.77, 0.97], [10.42, 3.41, 10.73], [4.85, 9.3, 10.77], [0.4, 5.21, 9.97], [8.56, 12.33, 6.6], [6.0, 11.07, 9.44], [12.16, 6.54, 9.44], [0.22, 2.72, 10.65], [12.09, 1.55, 0.04], [6.98, 8.3, 2.78], [9.91, 8.13, 13.68], [5.97, 11.69, 6.94], [4.29, 7.46, 9.06], [6.38, 3.17, 1.24], [8.41, 13.11, 10.87], [7.43, 4.94, 11.59], [8.06, 11.1, 12.41], [6.15, 9.48, 12.9], [12.3, 7.83, 7.21], [7.48, 7.81, 0.4], [11.88, 1.55, 11.3], [4.29, 10.33, 5.46], [1.68, 1.03, 9.42], [10.98, 4.54, 8.61], [12.58, 11.53, 8.19], [4.81, 9.39, 3.17], [9.44, 5.31, 6.81]], "In": [[2.18, 13.23, 7.01], [3.11, 5.59, 1.43], [3.61, 4.94, 12.58], [8.54, 1.83, 13.49], [0.72, 9.61, 5.6], [10.82, 1.43, 6.05], [13.3, 9.65, 1.22], [7.8, 3.24, 8.06], [5.87, 1.39, 9.11], [3.34, 0.6, 13.6], [10.56, 11.74, 2.14], [2.69, 10.49, 11.65], [5.94, 6.4, 5.89], [3.62, 1.98, 3.69], [10.74, 4.27, 3.01], [13.39, 13.02, 3.72], [3.24, 3.85, 7.52], [13.43, 12.32, 11.88], [13.5, 6.78, 13.62], [10.08, 8.15, 4.37]], "Se": [[12.94, 13.11, 0.49], [5.29, 13.68, 3.53], [2.21, 13.28, 11.41], [1.71, 6.51, 11.49], [11.35, 4.77, 12.69], [0.15, 9.82, 11.38], [8.57, 6.77, 10.56], [9.25, 13.31, 4.5], [10.25, 10.44, 13.17], [2.43, 11.76, 4.68], [9.07, 3.31, 5.37], [1.38, 5.6, 7.82], [1.62, 2.88, 12.67], [11.6, 6.11, 5.43], [5.57, 3.89, 6.45], [11.12, 7.5, 1.87], [11.89, 10.3, 4.73], [8.36, 10.05, 3.59], [2.09, 2.12, 5.82], [13.19, 13.28, 6.68], [6.31, 8.12, 7.74], [3.52, 2.59, 9.8], [5.82, 13.08, 10.85], [4.83, 4.16, 2.92], [11.78, 13.0, 10.06], [12.54, 2.11, 4.08], [5.1, 2.57, 13.03], [4.94, 0.08, 6.92], [10.25, 1.63, 1.69], [9.18, 0.43, 8.01], [9.86, 8.56, 7.28], [0.75, 8.18, 3.34], [12.51, 2.86, 7.71], [2.58, 11.1, 8.59], [0.56, 4.91, 2.01], [2.49, 10.84, 0.51], [7.66, 13.31, 1.01], [1.82, 1.05, 2.01], [7.74, 6.37, 3.99], [3.37, 6.63, 5.23], [7.54, 5.35, 0.27], [8.4, 10.69, 9.88], [5.3, 5.47, 10.64]]}}, "density": {"method": "The volume that VASP's r²SCAN+rVV10 gave after the learned potential's quench.", "known_error": "It was about 4% under the measured density in 32 chalcogenide glasses and films.", "g_per_cm3": 5.33}, "thermal_conductivity": {"method": "Calculated by the harmonic theory of Allen and Feldman, in r²SCAN+rVV10 without spin, by our plane-wave PAW DFT code. That relaxed the cell's atoms again at its volume, to 0.003 eV/Å, and found its force constants by perturbation theory, at 300 eV and Γ. They were interpolated to 4×4×4 wavevectors. The long-ranged forces of the Born charges are left out in this cell, where the filled and empty levels at that k-point, which may be a defect's, lie within 0.5 eV, and the levels there are smeared by 0.05 eV. A mode's diffusivity sums its couplings to the others by the heat flux, and we gave that sum's delta function a Gaussian's standard deviation of 0.4 meV, which is four spacings of the lower half of the modes. The modes have Bose–Einstein statistics, and the structure is frozen at every temperature. Anharmonicity, the long free paths of sound waves, any electrons' heat and a film's interfaces are left out.", "known_error": "It usually reads low, and it failed its check on changes. For about 35 chalcogenide glasses and films at room temperature, it gave a median of about 0.75 of the measured value, and 0.6 to 1.15 for eight in ten. Most bulk selenides read about 0.7, as did Ge₂Sb₂Te₅, the best-measured film, while one laboratory's films and two Te-rich glasses mostly read high. It followed the changes among bulk Ge–Ga–Se glasses, but among like tellurides it did worse than assuming none. Other temperatures are unchecked, and many such glasses soften or crystallise below 600 K.", "at_300_k_w_per_m_k": 0.217, "along_x_y_and_z_at_300_k_w_per_m_k": [0.222, 0.195, 0.234], "by_temperature_w_per_m_k": {"100 K": 0.192, "150 K": 0.207, "200 K": 0.213, "250 K": 0.216, "300 K": 0.217, "400 K": 0.219, "500 K": 0.22, "600 K": 0.22}, "notes_on_the_results": {"cautions": ["Its response to a field was very uneven, or off by over 10% by the program's estimate, so it was run again without the field."]}}, "run_times": ["r²SCAN+rVV10 relaxation, perturbation theory with a field and Allen–Feldman sums in our DFT code (100 atoms): 971 s on 16 vCPUs (AMD EPYC).", "r²SCAN+rVV10 relaxation, perturbation theory and Allen–Feldman sums in our DFT code (100 atoms): 810 s on 16 vCPUs (AMD EPYC)."]}